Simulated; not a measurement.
{"formula": "Sc6MoO12", "space_group": "R-3", "property": "point defect", "of": {"defect": "interstitial O"}, "method": {"name": "r²SCAN supercell at one k-point, searched from several starting structures in PBEsol, corrected for its size, and set against HSE06's band edges", "program": "VASP 6.6.1, with our DFT code for the band edges and the permittivity, and pydefect 0.10.1 for the correction"}, "notes": ["Charges from +4 to −2 were calculated, in a supercell of 114 atoms whose images lie 11.0 Å apart. There, at one mean-value k-point, away from Γ, VASP relaxed 23 defect structures with PBEsol, and then, with r²SCAN, the best at each charge that the defect held. A relaxation stops, often at its first step in the second functional, once it is predicted to gain under 4 meV more in the first or 8 meV in the second, and that gain is counted. One that runs out of steps may have up to 50 meV left. The size correction (after Kumagai and Oba) uses a static permittivity of 26 to 48 by axis.", "Each charge's spin was chosen at a k-point that splits degenerate levels, and in PBEsol unless another came close there, so a higher one may be the true one. Only its likeliest places were calculated, so a lower one may have been missed. Only the nearest neighbours are listed, so longer bonds may be left out.", "The remaining notes are on the crystal's structure and ground state.", "The gap in r²SCAN is typically 20 to 30% too narrow, by our tests."], "caution": "Some of these results are doubtful; see the notes after them.", "values": {"stable_charges": null, "transition_levels": null, "formation_energy_with_fermi_level_at_valence_band_top_eV": null, "formation_energy_with_fermi_level_in_mid_gap_eV": null}, "structure": {"cell": {"a": 9.228, "c": 8.729}, "sites": [["Sc", "18f", 0.0336, 0.2504, 0.6391], ["Mo", "3a", 0, 0, 0], ["O", "18f", 0.0251, 0.185, 0.8798], ["O", "18f", 0.0245, 0.217, 0.3946]], "relaxed_in": "r²SCAN", "starting_structure": "a calculated one from the Alexandria database"}, "ground_state": {"method": "r²SCAN", "program": "our DFT code", "energy_above_hull_meV_per_atom": 9, "magnetic_order": "none"}, "notes_on_the_results": {"notes": ["The band edges are HSE06's, by our DFT code, 3.8 eV apart. Aligned by the mean electrostatic potential, HSE06's valence-band top lies 0.66 eV below r²SCAN's, and its conduction-band bottom 0.33 eV above r²SCAN's, whose gap is 2.81 eV with the supercell's settings. Unless it is said below, a deep level stays put while those edges move, so its depth changes by that edge's shift.", "The defect's levels aren't settled, since at a charge of −1 a run didn't finish or didn't settle.", "The study goes on without counting those runs of the defect, so none of the numbers below is settled. As the Fermi level rises through the gap, the defect's charge goes from +4 to +3, then +2, then 0, then −2. (+4/+3) lies 0.48 eV above the valence-band top and 3.32 eV below the conduction-band bottom. (+3/+2) lies 0.94 eV above the valence-band top and 2.85 eV below the conduction-band bottom. (+2/0) lies 1.27 eV above the valence-band top and 2.53 eV below the conduction-band bottom. It takes more than one electron at once (negative U), and there the charge +1 lies 0.19 eV higher. (0/−2) lies 1.92 eV above the valence-band top and 1.88 eV below the conduction-band bottom. It takes more than one electron at once (negative U), and there the charge −1 lies 0.76 eV higher with its hole self-trapped (and its self-interaction taken out).", "At a charge of −2, it has 1 Mo at 1.95 Å, 3 Sc at 2.13 Å and 3 O at 2.34 Å. At a charge of 0, it has 1 O at 1.47 Å, and one O atom has moved 0.8 Å away from it. At a charge of +2, it has 1 O at 1.46 Å, and one O atom has moved 1.3 Å away from it. At a charge of +3, with one unpaired electron and 63% of the atoms' spin on two O, it has 1 O at 1.46 Å, and one O atom has moved 1.4 Å away from it. At a charge of +4, it has 2 O at 1.45 to 1.50 Å, and one O atom has moved 1.3 Å away from it.", "Formation energy, not settled: 2.73 eV with the Fermi level in mid-gap (−1.22 eV at the valence-band top and −1.02 eV at the conduction-band bottom), under the conditions of growth that favour the defect most, with a chemical potential, counted from the element at 0 K, of −1.10 eV for O, in equilibrium with O₂ gas at 1000 K and 1 bar. Under the conditions that favour it least, it costs 1.26 eV more. Where the energy is below zero, the defect would form until it had moved the Fermi level. These energies put the crystal 9 meV per atom above its competing phases of other formulas, which is within the functional's error, so it is taken as level with them, which narrows the chemical potentials' range or fixes them.", "At a charge of +2 the defect can capture an electron from the conduction-band bottom, which frees 2.34 eV. Its luminescence isn't settled, since the run at a charge of +1 with the atoms held didn't finish. This capture is at the level (+2/+1), 1.46 eV above the valence-band top and 2.34 eV below the conduction-band bottom. That isn't among the levels above, since the state at a charge of +1 misses being stable by 0.19 eV where it comes nearest. In that state, with one unpaired electron and 79% of the atoms' spin on three O, it has 1 O at 1.40 Å, and one O atom has moved 0.7 Å away from it.", "At a charge of −1 at least one starting structure didn't settle, or rearranged the whole cell, and is left out."], "on_the_method": {"known_error": "This sort of defect wasn't checked systematically, but donors' levels deeper than 0.1 eV were 0.4 eV from measured ones on average, and anion vacancies' 0.6 eV; formation energies were 0.5 eV off for Schottky and Frenkel pairs, nearly all in halides, and a like calculation of neutral oxygen vacancies was 0.8 eV off."}}, "run_times": {"this_property": ["Our DFT code, r²SCAN single point (19 atoms, 54 k-points): 12 s on 4 vCPUs (Intel Xeon 6975P-C).", "Our DFT code, HSE06 single point with band energies (19 atoms, 54 k-points, bands at 6 k-points): 1.7 min on 16 vCPUs (AMD EPYC).", "Our DFT code, r²SCAN single point with band energies (19 atoms, 100 k-points, bands at 4 k-points): 14 s on 4 vCPUs (Intel Xeon Platinum 8488C).", "Our DFT code, r²SCAN DFPT Γ-point phonons, permittivity and Born charges with their ground state (19 atoms, 81 k-points, further k-points of its own for the field's response): 41 s on 16 vCPUs (AMD EPYC).", "pydefect, finite-size charge corrections, 32 runs: 2 to 5 s each on 4 vCPUs, summing to 94 s.", "Its runs, timed or not, include those on the perfect crystal, and any on an element, but not those behind its hull of competing phases."]}}